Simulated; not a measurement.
{"formula": "K4Br3Cl", "space_group": "Cmmm", "property": "orbital make-up of the electronic states", "method": {"name": "r²SCAN+rVV10, with Löwdin's projections of the states", "program": "our DFT code", "known_error": "In our tests on 61 crystals, our DFT code and VASP agreed within 0.05 eV on a centre and 1 point on a share nine times in ten, but another choice of orbitals often changes a share by 10 to 60% of itself, and typically moves a centre by 0.1 eV, or by 0.3 for an early metal's d and 0.7 for a metal's p."}, "notes": ["Our DFT code projects the states on free atoms' orbitals, made orthogonal by Löwdin's method, and our own script averages over energy, so counts and shares are approximate.", "A shell's centre is the mean energy of the middle 80% of its filled states, over all its element's atoms, and its marks are the means around their 10% and 90% points. Its count includes its share of the bonds, so a formally empty shell has one too.", "Energies are from the valence-band top, and states are counted down to −17 eV. A shell may have gaps between its marks, so its centre is a mean and needn't be a level. Weight in a distant band can pull a mark far out, and the centre too.", "The shares of the highest filled and the lowest empty state are means over any states that are degenerate with them. Those within 0.3 eV can differ, since a flatter band nearby can outweigh that state.", "These states are calculated without spin–orbit coupling, which would split Br 4p.", "The remaining notes are on the crystal's structure and ground state.", "The gap of a halide in r²SCAN+rVV10 is typically 25 to 35% too narrow, by our tests."], "caution": "Some of these results are doubtful; see the notes after them.", "values": {"filled_shells": {"K 3p": {"electrons_per_atom": 6.0, "centre_eV": -11.4, "lower_mark_eV": -11.5, "upper_mark_eV": -11.2}, "Br 4p": {"electrons_per_atom": 5.8, "centre_eV": -0.51, "lower_mark_eV": -1.0, "upper_mark_eV": -0.2}, "Cl 3p": {"electrons_per_atom": 5.8, "centre_eV": -0.91, "lower_mark_eV": -1.2, "upper_mark_eV": -0.6}}, "shares_within_0.3_eV_of_the_valence_band_top_percent": {"Br 4p": 97, "Cl 3p": 2, "the rest": 1}, "shares_within_0.3_eV_of_the_conduction_band_bottom_percent": {"Br 4p": 2, "the rest": 98}, "shares_of_the_highest_filled_state_percent": {"Br 4p": 96, "Cl 3p": 3, "the rest": 1}, "shares_of_the_lowest_empty_state_percent": {"the rest": 100}}, "structure": {"cell": {"a": 9.148, "b": 12.932, "c": 4.571}, "sites": [["K", "4g", 0.2418, 0, 0], ["K", "4j", 0, 0.2458, 0.5], ["Br", "2c", 0.5, 0, 0.5], ["Br", "4e", 0.25, 0.25, 0], ["Cl", "2d", 0, 0, 0.5]], "relaxed_in": "r²SCAN+rVV10", "starting_structure": "a calculated one from the Alexandria database"}, "ground_state": {"method": "r²SCAN+rVV10", "program": "our DFT code", "energy_above_hull_meV_per_atom": 4, "magnetic_order": "none"}, "notes_on_the_results": {"notes": ["The highest energy at which K 3p holds most of the states is −11.12 eV, and the next band begins 9.75 eV above that.", "The rest of the states lies in shells that aren't named, such as most elements' outer s, or in no orbital, as between the atoms. At the conduction-band bottom it is so large that the named shells are a poor description. Most metals' empty p shells aren't projected on, so their neighbours' counts and shares take in part of that weight."]}, "run_times": {"this_property": ["Our DFT code, r²SCAN+rVV10 single point with density of states (8 atoms, 96 k-points, 768-point k-mesh for the density of states): 25 s on 16 vCPUs (Intel Xeon)."]}}